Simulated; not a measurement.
{"formula": "RbSb", "space_group": "P2_12_12_1", "property": "an insulator's optical gap, which is its quasiparticle gap less the exciton's binding", "method": {"name": "G₀W₀ with the Wannier–Mott model, starting from the crystal as relaxed in r²SCAN+rVV10", "program": "dft", "as_run": ["Optical gap by G₀W₀, with the Wannier–Mott model in place of the Bethe–Salpeter equation, in the DFT code, from r²SCAN's states on its structure from r²SCAN+rVV10. Spin–orbit coupling, phonons and the ions' screening are left out."], "by_quantity": ["optical gap: G₀W₀ and the Wannier–Mott model, for the lowest exciton, which may be dark or indirect; with the binding by the Wannier–Mott model"], "in_general": "The lowest singlet exciton's binding energy is taken off G₀W₀'s gap from r²SCAN, which copper can make 1 eV too low. Spin–orbit coupling, phonons and the ions' screening are left out. The result missed 45 measured optical gaps above 3 eV by 0.4 eV on average, against HSE06's 0.8. It was 0.3 eV too high in d⁰ and f⁰ oxides under 5 eV, probably partly because our basis is incomplete, and averaged 0.3 too low above 5 eV. The DFT code calculates the quasiparticle levels and solves the equation. Our own scripts extrapolate both in k-points and basis, subtract the binding from the gap, and use the Wannier–Mott formula for an exciton that is too wide.", "caveats": ["No parameter was fitted to measurement, but r²SCAN is G₀W₀'s usual start here because it came nearest to measured gaps in tests, which may have included this crystal."]}, "notes": ["Optical gap by G₀W₀, with the Wannier–Mott model in place of the Bethe–Salpeter equation, in the DFT code, from r²SCAN's states on its structure from r²SCAN+rVV10. Spin–orbit coupling, phonons and the ions' screening are left out."], "caution": "Some of these results are doubtful; see the notes after them.", "values": {"optical_gap_by_G₀W₀_and_the_Wannier–Mott_model_in_eV": "1.34 (with the binding by the Wannier–Mott model)", "energy_of_the_lowest_direct_exciton_by_G₀W₀_and_the_Wannier–Mott_model_in_eV": 1.34, "excess_of_the_least_direct_gap_over_the_band_gap_by_G₀W₀_before_the_exciton_in_eV": 0, "binding_energy_of_the_exciton_that_the_optical_gap_counts_in_eV": "0.1 (by the Wannier–Mott model)", "band_gap_by_G₀W₀_before_the_exciton_in_eV": 1.44, "is_found_to_have_a_dark_or_weak_lowest_exciton_with_no_bright_line_within_0.4_eV_(counted_as_no_if_its_brightness_isn't_calculated)": false}, "structure": {"cell": {"a": 7.188, "b": 7.288, "c": 12.781}, "sites": [["Rb", "4a", 0.0909, 0.101, 0.4177], ["Rb", "4a", 0.1756, 0.3388, 0.7844], ["Sb", "4a", 0.0891, 0.554, 0.533], ["Sb", "4a", 0.177, 0.1694, 0.1214]], "relaxed_in": "r²SCAN+rVV10", "starting_structure": "a measured one from the Crystallography Open Database"}, "notes_on_the_results": {"notes": ["Band gap by G₀W₀: 1.44 eV, direct, at Γ.", "The exciton is too wide for the equation's k-meshes, so its binding there isn't settled. The Wannier–Mott model stands in, with r²SCAN's masses and an electronic permittivity of 6.96 by perturbation theory. It gives a binding energy of 0.10 eV. The exciton's brightness isn't calculated.", "Optical gap: 1.34 eV, with a numerical error of about 0.07 eV.", "Spin–orbit coupling narrows r²SCAN's gap by 0.03 eV, which isn't included."], "on_the_method": {"caveats": ["The exciton is too wide for the equation's k-meshes, so its binding there isn't settled. The Wannier–Mott model stands in, with r²SCAN's masses and an electronic permittivity of 6.96 by perturbation theory. It gives a binding energy of 0.10 eV."], "uncertainty_of_the_calculation": {"optical gap": "0.07 eV"}}}, "run_times": {"this_calculation": ["G₀W₀@r²SCAN quasiparticle energies with their ground state, 2 runs (16 atoms): 63 s (8 k-points, 1,616 bands, 100 eV screening cutoff) and 3.3 min (2 k-points, 3,342 bands, 165 eV screening cutoff) on 16 vCPUs.", "G₀W₀@r²SCAN quasiparticle energies with their ground state, 2 runs (16 atoms): 3.5 min (18 k-points, 1,616 bands, 100 eV screening cutoff) and 4.7 min (2 k-points, 6,494 bands, 260 eV screening cutoff) on 60 vCPUs (AMD EPYC).", "G₀W₀@r²SCAN quasiparticle energies with their ground state, 2 runs (16 atoms, 2 k-points): 56 s (1,616 bands, 100 eV screening cutoff) and 2.0 min (1,756 bands, 105 eV screening cutoff) on 4 vCPUs (Intel Xeon).", "r²SCAN+rVV10 single point with band energies (16 atoms, 36 k-points, bands at 7 k-points): 16 s on 16 vCPUs (Intel Xeon).", "r²SCAN single point, 2 runs (16 atoms): 29 s (18 k-points) and 45 s (72 k-points) on 4 vCPUs (Intel Xeon).", "r²SCAN single point with band energies, 3 runs (16 atoms): from 11 s (72 k-points, bands at 8 k-points) to 59 s (36 k-points, bands at 72 k-points) on 16 vCPUs, summing to 1.7 min.", "r²SCAN single point with band energies, 2 runs (16 atoms, 36 k-points): 28 s (bands at 2 k-points) and 30 s (bands at 4 k-points) on 4 vCPUs (Intel Xeon).", "r²SCAN DFPT permittivity and Born charges with their ground state (16 atoms, 64 k-points, 240-point k-mesh for the field's response in a reduced basis): 8.1 min on 16 vCPUs (AMD EPYC).", "BSE@r²SCAN singlet and triplet excitons with their ground state and RPA screening, 4 runs (16 atoms, 6 valence and 6 conduction bands, 538 empty bands in the screening, 50 eV screening cutoff): from 49 s (8 k-points) to 16 min (54 k-points) on 16 vCPUs, summing to 21 min.", "r²SCAN+SOC single point with band energies (16 atoms, 24 k-points, with a search for the band edges over many further k-points): 36 s on 16 vCPUs (AMD EPYC).", "Together these used 18 vCPU-hours."]}}